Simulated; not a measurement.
{"formula": "VFeNi6", "space_group": "P4/mmm", "property": "orbital make-up of the electronic states", "method": {"name": "r²SCAN, with Löwdin's projections of the states", "program": "our DFT code", "known_error": "In our tests on 61 crystals, our DFT code and VASP agreed within 0.05 eV on a centre and 1 point on a share nine times in ten, but another choice of orbitals often changes a share by 10 to 60% of itself, and typically moves a centre by 0.1 eV, or by 0.3 for an early metal's d and 0.7 for a metal's p."}, "notes": ["Our DFT code projects the states on free atoms' orbitals, made orthogonal by Löwdin's method, and our own script averages over energy, so counts and shares are approximate.", "A shell's centre is the mean energy of the middle 80% of its filled states, over all its element's atoms, and its marks are the means around their 10% and 90% points. Its count includes its share of the bonds, so a formally empty shell has one too.", "Energies are from the Fermi level, and states are counted down to −12 eV, or −17 for V 3d. A shell may have gaps between its marks, so its centre is a mean and needn't be a level. Weight in a distant band can pull a mark far out, and the centre too.", "Densities of states are of both spins, and are converged to about 5%, except beside narrow peaks and in dips. Those at the Fermi level are averaged over about 0.1 eV, so beside a steep edge they take in its tail.", "The rest of the states lies in shells that aren't named, such as most elements' outer s, or in no orbital, as between the atoms. Most metals' empty p shells aren't projected on, so their neighbours' counts and shares take in part of that weight.", "The remaining notes are on the crystal's structure and ground state.", "r²SCAN puts the magnetic metals Cr, Fe and Co too low in energy beside many of their compounds, so one that has been made can seem unstable, most of all where that element is among its competing phases.", "r²SCAN can give a metal moments that are too large, or that the real one lacks, and can choose the wrong order."], "structure": {"cell": {"a": 3.515, "c": 7.029}, "sites": [["V", "1a", 0, 0, 0], ["Fe", "1b", 0, 0, 0.5], ["Ni", "1c", 0.5, 0.5, 0], ["Ni", "1d", 0.5, 0.5, 0.5], ["Ni", "4i", 0, 0.5, 0.2475]], "relaxed_in": "r²SCAN", "starting_structure": "a calculated one from the Alexandria database"}, "values": {"filled_shells": {"V 3d": {"electrons_per_atom": 3.9, "centre_eV": -2.98, "lower_mark_eV": -5.0, "upper_mark_eV": -0.9}, "Fe 3d": {"electrons_per_atom": 6.5, "centre_eV": -4.01, "lower_mark_eV": -5.7, "upper_mark_eV": -1.5}, "Ni 3d": {"electrons_per_atom": 8.8, "centre_eV": -2.47, "lower_mark_eV": -4.4, "upper_mark_eV": -1.0}}, "states_at_the_fermi_level_per_eV_per_atom": 0.37, "mean_states_per_eV_per_atom_in_ranges_from_the_fermi_level": {"−1.5 to 0 eV": 1.2, "−0.3 to 0 eV": 0.43, "0 to 0.3 eV": 0.85, "0 to 1.5 eV": 1.16}, "shares_at_the_fermi_level_percent": {"Ni 3d": 51, "V 3d": 24, "Fe 3d": 11, "the rest": 13}, "states_at_the_fermi_level_per_eV_per_atom_of_its_element": {"V 3d": 0.73, "Fe 3d": 0.34, "Ni 3d": 0.25}}, "ground_state": {"method": "r²SCAN", "program": "our DFT code", "energy_above_hull_meV_per_atom": 29, "magnetic_order": "antiferromagnetic"}, "notes_on_the_results": {"notes": ["Within 1.5 eV of the Fermi level the density of states, per eV and atom and averaged over about 0.1 eV, is highest (2.47) at the lower end of that range. Within 1.5 eV of the Fermi level it is lowest (0.37) at −0.05 eV."]}, "run_times": {"this_property": ["Our DFT code, r²SCAN single point with density of states (16 atoms, 300 k-points, 1,805-point k-mesh for the density of states, spin-polarised): 50 s on 16 vCPUs (AMD EPYC)."]}}